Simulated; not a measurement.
{"formula": "Cs5AsP4S12", "space_group": "P4_2/m", "property": "spin–orbit splittings at the band edges", "method": {"name": "r²SCAN with spin–orbit coupling", "program": "dft", "known_error": "In our tests on 11 semiconductors with no atom heavier than tellurium, r²SCAN's split-off energies were typically 5% under the measured ones (in Carrier and Wei, arXiv:cond-mat/0403409), while its gaps are usually too narrow, and its spin splittings have had only one test against measurement (Sakano et al., arXiv:1205.3005)."}, "notes": ["The bands, and so the gap, were made self-consistent with spin–orbit coupling, with no atom moved.", "The crystal has an inversion, which with time reversal keeps every level twofold, so no band's spins are split.", "Coordinates of k are in the reciprocal axes of the conventional cell.", "The remaining notes are on the crystal's structure and ground state.", "The gap in r²SCAN+rVV10 is typically 20 to 30% too narrow, by our tests."], "structure": {"cell": {"a": 13.376, "c": 7.29}, "sites": [["Cs", "2a", 0, 0, 0], ["Cs", "4j", 0.3188, 0.3344, 0], ["Cs", "4j", 0.3255, 0.9623, 0], ["As", "2c", 0, 0.5, 0], ["P", "4j", 0.1113, 0.7444, 0], ["P", "4j", 0.2032, 0.6033, 0], ["S", "4j", 0.0324, 0.3105, 0], ["S", "4j", 0.3483, 0.6279, 0], ["S", "8k", 0.1447, 0.8169, 0.233], ["S", "8k", 0.1488, 0.5273, 0.225]], "relaxed_in": "r²SCAN+rVV10", "starting_structure": "a measured one from the Crystallography Open Database"}, "values": {"r²SCAN_gap_without_the_coupling_eV": 2.53, "r²SCAN_gap_with_the_coupling_eV": 2.51, "valence_top_at": "near k = (0, 0, 0.25)", "conduction_bottom_at": "M", "valence_spin_splitting_meV": 0, "valence_spin_splitting_coefficient_α_eV_Å": 0, "conduction_spin_splitting_meV": 0, "conduction_spin_splitting_coefficient_α_eV_Å": 0}, "ground_state": {"method": "r²SCAN+rVV10", "program": "dft", "energy_above_hull_meV_per_atom": 0, "magnetic_order": "none"}, "notes_on_the_results": {"notes": ["Without the coupling, neither edge is a threefold level that lies clear of the other bands, so no split-off energy is given."]}, "run_times": {"this_property": ["r²SCAN single point (44 atoms, 8 k-points): 32 s on 4 vCPUs (AMD EPYC).", "r²SCAN single point (44 atoms, 45 k-points): 12 s on 16 vCPUs (AMD EPYC).", "r²SCAN single point with band energies, 3 runs (44 atoms, 8 k-points): from 16 s (bands at 9 k-points) to 45 s (bands at 46 k-points) on 16 vCPUs (AMD EPYC), summing to 93 s.", "r²SCAN+SOC single point with band energies (44 atoms, 8 k-points, with a search for the band edges over many further k-points): 54 s on 16 vCPUs (AMD EPYC).", "Together these used 45 vCPU-minutes."]}}